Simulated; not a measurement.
{"formula": "C12H10Cd2N16", "space_group": "P-1", "property": "effective masses", "method": {"name": "r²SCAN+rVV10 without spin–orbit coupling or phonons, as the bare bands' conductivity masses, averaged over each edge's carriers at 300 K", "program": "The DFT code and BoltzTraP2 26.3.1"}, "notes": ["A carrier's mass is the harmonic mean over directions.", "The distance to the next band is the least at one k-point, among the states within 0.1 eV of the edge.", "A density-of-states mass gives the effective density of states at 300 K, and can lie under the conductivity mass where a band isn't parabolic.", "Values are capped at 50 mₑ. A heavier mass is only rough, and the interpolation's noise can make it far too light.", "Coordinates of k are in the reciprocal axes of the conventional cell.", "The remaining notes are on the crystal's structure and ground state.", "r²SCAN makes azides too stable beside N₂. So an azide can seem stable though the real one would release energy by giving off N₂.", "The gap in r²SCAN+rVV10 is typically 20 to 30% too narrow, by our tests."], "caution": "Some of these results are doubtful; see the notes after them.", "structure": {"cell": {"a": 6.53, "b": 7.646, "c": 9.653, "alpha": 81.24, "beta": 88.71, "gamma": 69.08}, "sites": [["Cd", "2i", 0.2088, 0.1064, 0.4472], ["C", "2i", 0.0922, 0.5451, 0.3385], ["C", "2i", 0.1777, 0.4583, 0.2157], ["C", "2i", 0.2027, 0.5697, 0.0932], ["C", "2i", 0.2709, 0.4854, 0.9744], ["C", "2i", 0.287, 0.1909, 0.1097], ["C", "2i", 0.3108, 0.2936, 0.9822], ["N", "2i", 0.0426, 0.449, 0.4467], ["N", "2i", 0.0565, 0.9908, 0.6419], ["N", "2i", 0.1277, 0.9646, 0.7599], ["N", "2i", 0.1936, 0.9437, 0.8732], ["N", "2i", 0.2233, 0.2707, 0.2239], ["N", "2i", 0.4576, 0.4335, 0.6572], ["N", "2i", 0.4699, 0.2936, 0.6207], ["N", "2i", 0.4785, 0.1479, 0.5842], ["H", "2i", 0.0657, 0.6945, 0.3362], ["H", "2i", 0.1658, 0.7202, 0.0902], ["H", "2i", 0.2914, 0.5677, 0.877], ["H", "2i", 0.3193, 0.0401, 0.1198], ["H", "2i", 0.359, 0.2225, 0.8916]], "relaxed_in": "r²SCAN+rVV10", "starting_structure": "a measured one from the Crystallography Open Database"}, "values": {"electron_mass_mₑ": 41, "electron_masses_by_direction_mₑ": {"at 7° from [10−1]": 24, "at 12° from b": 39, "at 27° from [1−11]": "over 50"}, "electron_mass_within_layers_mₑ": 48, "electron_density_of_states_mass_mₑ": 17, "effective_density_of_conduction_states_at_300_K_per_cm3": 1.8e+21, "conduction_bottom_at": "zone-boundary point k = (0.5, 0.5, 0)", "distance_to_the_next_conduction_band_eV": 0.96, "hole_mass_mₑ": 6.2, "hole_masses_by_direction_mₑ": {"at 23° from a": 3.1, "at 11° from [10−1]": 7.2, "at 3° from the normal to the ac plane": 40}, "hole_mass_within_layers_mₑ": 6.2, "hole_density_of_states_mass_mₑ": 7.5, "effective_density_of_valence_states_at_300_K_per_cm3": 5.2e+20, "valence_top_at": "zone-boundary point k = (0, 0.5, 0.5)", "distance_to_the_next_valence_band_eV": 0.1}, "ground_state": {"method": "r²SCAN+rVV10", "program": "dft", "energy_above_hull_meV_per_atom": 335, "magnetic_order": "none"}, "notes_on_the_results": {"notes": ["Electrons, whose edge lies at the zone-boundary point k = (0.5, 0.5, 0): 24.5 mₑ at 7° from [10−1], 39.1 at 12° from b and 150 at 27° from [1−11], with a harmonic mean of 41.1. Within the layers the mass runs from 38.8 mₑ at 18° from b to 65 at 18° from the normal to the bc plane, with a harmonic mean of 48.5, or 43.7 with the heavier counted as 50. Their density-of-states mass, with all bands and valleys, is 17.1 mₑ. At the edge's own wavevector, the next band lies 1.24 eV higher. Among the states within 0.1 eV of the edge, that vertical distance falls to about 0.96 eV.", "The remaining notes are on the crystal's structure and ground state.", "Its volume ends 6% smaller than in the measured structure from which it began. The calculation leaves out thermal and zero-point expansion."], "on_the_method": {"known_error": "We have no test on bands as narrow as its electrons' and holes', whose masses depend strongly on the functional, and whose real carriers often hop as small polarons."}}, "run_times": {"this_property": ["r²SCAN+rVV10 single point with band energies, 5 runs (40 atoms, 24 k-points): from 8 s (bands at 1 k-point) to 42 s (bands at 320 k-points) on 16 vCPUs (AMD EPYC), summing to 2.3 min.", "BoltzTraP2, band interpolation and Boltzmann transport (40 atoms, 6 bands, 329 irreducible k-points): 3 s on 4 vCPUs (AMD EPYC).", "Together these used 36 vCPU-minutes."]}}